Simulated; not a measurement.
{"formula": "Sr4Nb2O9", "space_group": "P6_3/m", "property": "surface energy and band edges", "of": {"face": "(1 0 -1 2)", "termination": "O, with half a plane of O at 0.79 Å, half a plane of Sr at 0.90 Å, half a plane of O at 1.06 Å, O at 1.14 Å, Sr at 1.38 Å, Nb at 1.51 Å and O at 2.42 Å beneath it as cut"}, "method": {"name": "r²SCAN on a slab", "program": "dft"}, "notes": ["The cut isn't flat, but goes round some atoms.", "The cut breaks 18.2 Sr–O (2.46 to 2.96 Å) bonds per nm², for the two new faces together.", "The slab is bare and stoichiometric. A learned potential (PET-OMat) chose its cut and starting positions, from which r²SCAN relaxed it, with its middle held.", "The remaining notes are on the crystal's structure and ground state.", "In a wide-gap oxide of Ti, V, Nb, Ta, Mo or W, the gap in r²SCAN is typically 0 to 15% below the measured edge of absorption, by our tests."], "caution": "Some of these results are doubtful; see the notes after them.", "values": {"surface_energy_J_per_m2": null, "ionisation_energy_eV": null, "electron_affinity_eV": null}, "structure": {"cell": {"a": 5.883, "c": 15.692}, "sites": [["Sr", "2a", 0, 0, 0.25], ["Sr", "2b", 0, 0, 0], ["Sr", "4f", "1/3", "2/3", 0.1389], ["Nb", "4f", "1/3", "2/3", 0.6542], ["O", "6h", 0.448, 0.0374, 0.25], ["O", "12i", 0.0826, 0.3501, 0.6032]], "relaxed_in": "r²SCAN", "starting_structure": "a calculated one from the Materials Project", "slab": {"atoms": 150, "thickness_A": 21.4, "surface_cell": {"a": 5.88, "b": 18.71, "gamma": 90.0}}}, "ground_state": {"method": "r²SCAN", "program": "dft", "energy_above_hull_meV_per_atom": 0, "magnetic_order": "none"}, "notes_on_the_results": {"notes": ["More than 3.5 Å below the face, neighbouring atoms move 0.8 Å against each other as the slab relaxes, so it may no longer be a piece of this crystal. So its figures are unreliable, and none is given as a value.", "The remaining notes are on the crystal's structure and ground state.", "The crystal's relaxation began in space group P-1 with 30 atoms in the primitive cell, and ended within 0.03 Å of the higher symmetry of space group P6_3/m."], "on_the_method": {"known_error": "None applies, since it gives no value."}}, "run_times": {"this_property": ["The learned potential PET-OMat, first guess at the structure, which DFT may not use (30 atoms): 10 s on 4 vCPUs (AMD EPYC).", "The learned potential PET-OMat, screening and relaxations of candidate slabs, 5 runs: from 4.0 min (at most 128 atoms, 1 face) to 9.8 min (at most 200 atoms, 3 faces) on 16 vCPUs, summing to 32 min.", "r²SCAN relaxation in a fixed cell (60 atoms, 6 k-points, cell with vacuum, 7 steps): 26 s on 16 vCPUs (AMD EPYC).", "r²SCAN single point, 3 runs: from 29 s (30 atoms, 40 k-points) to 83 s (60 atoms, 16 k-points) on 4 vCPUs (Intel Xeon 6975P-C), summing to 2.9 min.", "r²SCAN relaxation in a fixed cell, 6 runs (cell with vacuum): from 57 s (90 atoms, 3 k-points, 9 steps) to 2.3 min (150 atoms, 3 k-points, 13 steps) on 16 vCPUs (AMD EPYC), summing to 9.0 min.", "r²SCAN single point, 13 runs: from 11 s (30 atoms, 40 k-points) to 16 min (150 atoms, 40 k-points, cell with vacuum) on 16 vCPUs (AMD EPYC), summing to 30 min.", "r²SCAN single point with band energies, 4 runs: from 11 s (30 atoms, 24 k-points, bands at 1 k-point) to 4.1 min (150 atoms, 8 k-points, bands at 14 k-points, cell with vacuum) on 16 vCPUs (AMD EPYC), summing to 9.5 min.", "r²SCAN single point with band energies (30 atoms, 16 k-points, bands at 1 k-point): 16 s on 4 vCPUs (AMD EPYC).", "HSE06 single point with band energies (30 atoms, 16 k-points, bands at 1 k-point): 27 s on 16 vCPUs (AMD EPYC).", "HSE06 single point, 2 runs (cell with vacuum): 80 s (60 atoms, 6 k-points) and 91 s (90 atoms, 3 k-points) on 16 vCPUs (AMD EPYC).", "Together these used 23 vCPU-hours.", "These runs were for 5 cuts of its faces together."]}}